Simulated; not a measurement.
{"formula": "NaIn2SbO6", "space_group": "R3", "property": "refractive index and optical absorption", "method": {"name": "r²SCAN by independent particles, moved to HSE06's gap, without excitons, local fields, phonons or spin–orbit coupling", "program": "dft", "known_error": "In our tests on 54 crystals with direct gaps over 1.2 eV, it missed the refractive index measured below the gap by 3% on average, while Abbe numbers were about a quarter too high, and absorption near the edge was often only half the measured."}, "notes": ["If p, d or f levels of Sb form a band edge, spin–orbit coupling mixes them, which can brighten a weak or forbidden transition, though not one that parity forbids, and can shrink the spread between polarisations.", "The onsets share the error of HSE06's gap. In our tests on 31 oxides and halides of Zn, Cd, Ga, In, Ge, Sn or Sb, HSE06's gap was nearly always narrower than the measured one, by 0.55 eV on average.", "The remaining notes are on the crystal's structure and ground state.", "The gap of an oxide of Zn, Cd, In or tetravalent Sn in r²SCAN is often half the real one."], "values": {"refractive_index_at_long_wavelengths": 1.9, "electronic_permittivity": 3.61, "refractive_index_at_589_nm": 1.94, "refractive_index_at_589_nm_by_polarisation": {"across c": 1.95, "along c": 1.93}, "birefringence_at_long_wavelengths": 0.026, "birefringence_at_589_nm": 0.026, "abbe_number": 28, "onset_of_direct_absorption_at_1_per_μm_eV": 3.75, "onset_above_band_gap_eV": 0.55, "onset_of_direct_absorption_at_10_per_μm_eV": 4.46, "direct_absorption_at_589_nm_per_μm": 0, "efficiency_of_an_ideal_solar_cell_0.5_μm_thick_by_direct_absorption_percent": 0.9}, "structure": {"cell": {"a": 5.46, "c": 14.678}, "sites": [["Na", "3a", 0, 0, 0], ["In", "3a", 0, 0, 0.2144], ["In", "3a", 0, 0, 0.7215], ["Sb", "3a", 0, 0, 0.5174], ["O", "9b", 0.0256, 0.3388, 0.1176], ["O", "9b", 0.0656, 0.687, 0.2736]], "relaxed_in": "r²SCAN", "starting_structure": "a calculated one from the Alexandria database"}, "ground_state": {"method": "r²SCAN", "program": "dft", "energy_above_hull_meV_per_atom": 32, "magnetic_order": "none"}, "notes_on_the_results": {"notes": ["Every transition is moved up by 0.97 eV, which makes the least direct gap 3.29 eV, as in HSE06. The band gap in HSE06 is 3.20 eV, and without phonons nothing is absorbed between the two.", "The transition across r²SCAN's least direct gap, at Γ, is weak: its Kane energy 2|p|²/m is 0.24 eV, as a mean over polarisations (0.36 across c and 0.00 along c). That is summed over the 2 transitions within about 0.03 eV of the lowest. The first transition at that point whose mean Kane energy is 1 eV or more lies 0.53 eV higher.", "Direct absorption that is under 1 per μm, but can still matter in a thick piece, begins at the least direct gap of 3.29 eV.", "Some polarisation reaches 1 per μm at 3.70 eV, and at 3.80 eV all of them do, a spread of 0.10 eV. By axis, it is first reached at 3.70 eV across c and 3.80 eV along c.", "Up to 10 eV, the mean ε₂, smoothed by 0.1 eV, has a peak of 3.1 at 8.1 eV.", "Sunlight (AM1.5G) offers 1.1 mA/cm² above the band gap of 3.20 eV, of which a film 500 nm thick on a mirror, with no reflection at its front, absorbs 0.3 by direct transitions. With only the radiative loss of a perfect absorber with that gap, a film's efficiency would be 0.9%."]}, "run_times": {"this_property": ["HSE06 single point with band energies (10 atoms, 98 k-points, bands at 2 k-points): 71 s on 16 vCPUs (Intel Xeon).", "r²SCAN single point with independent-particle optics (10 atoms, 5×5×5 k-mesh, 72 bands, k·p interpolation between the k-points): 46 s on 4 vCPUs (Intel Xeon).", "r²SCAN single point with independent-particle optics (10 atoms, 5×5×5 k-mesh, 1 k-point for the optics, 15 empty bands): 16 s on 4 vCPUs (Intel Xeon).", "Together these used 23 vCPU-minutes."]}}